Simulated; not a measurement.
{"formula": "C14H16N2OPd", "space_group": "P-1", "property": "refractive index and optical absorption", "method": {"name": "r²SCAN+rVV10 by independent particles, moved to HSE06's gap, without excitons, local fields, phonons or spin–orbit coupling", "program": "dft", "known_error": "In our tests on three crystals of molecules or rare-gas atoms the refractive index was 6 to 9% too high, partly because their relaxed cells are denser than the measured ones."}, "notes": ["If this gap lies between the filled and the empty d levels of Pd, excitations within that shell can absorb light far below it.", "The onsets rest on HSE06's gap, which is too narrow in such crystals, and leave out excitons, which lower a real edge and so take back much of that error, or reverse it. In our two tests, that gap lay 0.3 and 0.4 eV above the measured edge of absorption.", "Coordinates of k are in the reciprocal axes of the conventional cell.", "The remaining notes are on the crystal's structure and ground state.", "In a crystal of molecules, the gap in r²SCAN+rVV10 was typically 35 to 45% narrower than by G₀W₀ in our tests."], "values": {"refractive_index_at_long_wavelengths": 1.9, "electronic_permittivity": 3.62, "refractive_index_at_589_nm": 2.0, "refractive_index_at_589_nm_by_polarisation": {"at 37° from a": 1.7, "at 36° from b": 2.05, "at 51° from c": 2.2}, "birefringence_at_long_wavelengths": 0.427, "birefringence_at_589_nm": 0.498, "abbe_number": 11, "onset_of_direct_absorption_at_1_per_μm_eV": 2.94, "onset_above_band_gap_eV": 0.02, "onset_of_direct_absorption_at_10_per_μm_eV": 2.99, "direct_absorption_at_589_nm_per_μm": 0, "efficiency_of_an_ideal_solar_cell_0.5_μm_thick_by_direct_absorption_percent": 4.5}, "structure": {"cell": {"a": 7.501, "b": 9.011, "c": 9.397, "alpha": 82.63, "beta": 81.54, "gamma": 80.44}, "sites": [["N", "2i", 0.137, 0.0583, 0.3199], ["N", "2i", 0.3139, 0.8583, 0.5037], ["H", "2i", 0.0178, 0.5213, 0.6218], ["H", "2i", -0.0094, 0.8606, 0.1325], ["H", "2i", 0.0283, 0.107, 0.1271], ["H", "2i", 0.0724, 0.6205, 0.844], ["H", "2i", 0.145, 0.302, 0.5611], ["H", "2i", 0.1654, 0.7183, 0.0668], ["H", "2i", 0.1961, 0.9115, 0.0323], ["H", "2i", 0.2826, 0.1557, 0.6948], ["H", "2i", 0.3107, 0.2666, 0.9349], ["H", "2i", 0.2814, 0.5566, 0.2179], ["H", "2i", 0.3347, 0.4529, 0.9575], ["H", "2i", 0.3259, 0.5436, 0.4041], ["H", "2i", 0.4517, 0.9592, 0.8552], ["H", "2i", 0.4382, 0.6409, 0.5556], ["H", "2i", 0.5229, 0.3066, 0.9744], ["H", "2i", 0.4689, 0.3058, 0.2166], ["Pd", "2i", 0.2357, 0.8284, 0.3025], ["C", "2i", -0.0036, 0.3062, 0.2382], ["C", "2i", 0.0272, 0.3608, 0.3625], ["C", "2i", 0.0525, 0.1544, 0.2215], ["C", "2i", 0.114, 0.2621, 0.4652], ["C", "2i", 0.1388, 0.8268, 0.1125], ["C", "2i", 0.1695, 0.111, 0.4407], ["C", "2i", 0.2678, 0.0009, 0.5419], ["C", "2i", 0.3148, 0.0399, 0.6688], ["C", "2i", 0.3476, 0.6018, 0.2951], ["C", "2i", 0.4068, 0.348, 0.9156], ["C", "2i", 0.4102, 0.9299, 0.7579], ["C", "2i", 0.404, 0.7528, 0.5909], ["C", "2i", 0.4546, 0.7838, 0.7188], ["C", "2i", 0.4635, 0.3814, 0.7545], ["O", "2i", 0.3448, 0.3946, 0.6723]], "relaxed_in": "r²SCAN+rVV10", "starting_structure": "a measured one from the Crystallography Open Database"}, "ground_state": {"method": "r²SCAN+rVV10", "program": "dft", "energy_above_hull_meV_per_atom": 189, "magnetic_order": "none"}, "notes_on_the_results": {"notes": ["Every transition is moved up by 0.89 eV, which makes the least direct gap 2.94 eV, as in HSE06. The band gap in HSE06 is 2.92 eV, and without phonons nothing is absorbed between the two.", "The transition across r²SCAN+rVV10's least direct gap, at a point near k = (0.35, −0.09, 0.13), is weak: its Kane energy 2|p|²/m is 0.02 eV, as a mean over polarisations. The first transition at that point whose mean Kane energy is 1 eV or more lies 1.17 eV higher. But absorption is strong just above that gap, so the transition across the least direct gap doesn't describe the edge.", "Some polarisation reaches 1 per μm at 2.94 eV, and each has done so by 3.17 eV. But they don't all reach it at once until 3.52 eV.", "Up to 10 eV, the mean ε₂, smoothed by 0.1 eV, has peaks of 3.9 at 4.2 eV, 4.1 at 4.9 eV, 4.6 at 6.0 eV and 2.0 at 7.7 eV.", "Sunlight (AM1.5G) offers 2.3 mA/cm² above the band gap of 2.92 eV, of which a film 500 nm thick on a mirror, with no reflection at its front, absorbs 1.9. With only the radiative loss of a perfect absorber with that gap, a film's efficiency would be 4.5%."]}, "run_times": {"this_property": ["HSE06 single point with band energies (68 atoms, 12 k-points, bands at 7 k-points): 42 s on 32 vCPUs (Intel Xeon).", "r²SCAN+rVV10 single point with independent-particle optics (68 atoms, 36 k-points, 272 bands, k·p interpolation between the k-points): 97 s on 16 vCPUs (Intel Xeon).", "r²SCAN+rVV10 single point with independent-particle optics (68 atoms, 36 k-points, 1 k-point for the optics, 96 empty bands): 73 s on 16 vCPUs (Intel Xeon).", "Together these used 68 vCPU-minutes."]}}